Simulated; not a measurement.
{"formula": "K2Na2NpS4", "space_group": "C2/m", "property": "refractive index and optical absorption", "method": {"name": "r²SCAN+rVV10 by independent particles, moved to HSE06's gap, without excitons, local fields, phonons or spin–orbit coupling", "program": "dft", "known_error": "We have no test on magnets, and in our tests on 54 other crystals with direct gaps over 1.2 eV, it missed the refractive index measured below the gap by 3% on average."}, "notes": ["In a magnet one shift for all transitions is crude, and those within an ion's own shell, which colour many such crystals, are missing. With Np, spin–orbit coupling could lower the edge by anything from almost nothing to about 1.2 eV, and no value from this spectrum is corrected for that. If p, d or f levels of Np form a band edge, spin–orbit coupling mixes them, which can brighten a weak or forbidden transition, though not one that parity forbids, and can shrink the spread between polarisations. r²SCAN+rVV10 misplaces the f levels of Np, so the transitions from or to them are unreliable.", "Spin–orbit coupling, which is left out, splits a partly filled f shell, and may change the gap and this spectrum markedly.", "The onsets share the error of HSE06's gap. We have no test on such magnets, and in our tests on four magnetic dioxides of actinides HSE06 missed the measured gap by 0.3 eV on average.", "The remaining notes are on the crystal's structure and ground state.", "A partly filled 5f shell has several states in r²SCAN, and a calculation can end in one that is up to 0.1 eV per atom above the lowest, with another gap and another ranking of the magnetic orders.", "The ground state's moments on neptunium are the spins alone, without the orbital moments that spin–orbit coupling brings. The real moments on neptunium, and their order, may be quite different, or they may vanish.", "r²SCAN puts the filled 5f levels of neptunium too high and the empty ones too low, so the real gap may be much wider than r²SCAN's.", "With spin–orbit coupling a gap in r²SCAN+rVV10 is usually too narrow, so it needn't be nearer the real one than the gap without.", "r²SCAN+rVV10 can choose the wrong magnetic order, or give one to a crystal that really has none."], "caution": "Some of these results are doubtful; see the notes after them.", "structure": {"cell": {"a": 14.66, "b": 4.217, "c": 10.437, "beta": 127.42}, "sites": [["K", "4i", 0.1769, 0, 0.7948], ["Na", "4i", 0.3518, 0, 0.6184], ["Np", "2a", 0, 0, 0], ["S", "4i", 0.2096, 0, 0.2855], ["S", "4i", 0.4333, 0, 0.101]], "relaxed_in": "r²SCAN+rVV10", "starting_structure": "a calculated one from the Alexandria database"}, "values": {"refractive_index_at_long_wavelengths": 1.95, "electronic_permittivity": 3.82, "refractive_index_at_589_nm": 2.04, "refractive_index_at_589_nm_by_polarisation": {"at 25° from a": 1.94, "along b": 2.06, "at 62° from c": 2.11}, "birefringence_at_long_wavelengths": 0.133, "birefringence_at_589_nm": 0.17, "abbe_number": 13, "onset_of_direct_absorption_at_1_per_μm_eV": 3.32, "onset_above_band_gap_eV": 0.61, "onset_of_direct_absorption_at_10_per_μm_eV": 3.46, "direct_absorption_at_589_nm_per_μm": 0, "efficiency_of_an_ideal_solar_cell_0.5_μm_thick_by_direct_absorption_percent": 3.9}, "ground_state": {"method": "r²SCAN+rVV10", "program": "dft", "energy_above_hull_meV_per_atom": 60, "magnetic_order": "antiferromagnetic"}, "notes_on_the_results": {"notes": ["Every transition is moved up by 1.28 eV, which makes the least direct gap 2.78 eV, as in HSE06. The band gap in HSE06 is 2.71 eV, and without phonons nothing is absorbed between the two.", "The transition across r²SCAN+rVV10's least direct gap is forbidden or nearly so: its Kane energy 2|p|²/m is under 0.01 eV. The first transition at that point whose mean Kane energy is 1 eV or more lies 2.91 eV higher.", "Direct absorption that is under 1 per μm, but can still matter in a thick piece, begins at the least direct gap of 2.78 eV.", "Some polarisation reaches 1 per μm at 2.85 eV, but from 3.07 to 3.29 eV none does, and only at 3.41 eV do they all. The first polarisation lies at 58° from b and the last at 24° from b, 63° apart. In between, the strongest absorption falls back to 0.31 per μm, at 3.15 eV.", "Up to 10 eV, the mean ε₂, smoothed by 0.1 eV, has 5 peaks, of which the lowest in energy and the most prominent are 1.3 at 3.5 eV, 4.5 at 5.4 eV, 3.9 at 6.6 eV and 3.5 at 8.1 eV.", "Sunlight (AM1.5G) offers 3.9 mA/cm² above the band gap of 2.71 eV, of which a film 500 nm thick on a mirror, with no reflection at its front, absorbs 1.8 by direct transitions. With only the radiative loss of a perfect absorber with that gap, a film's efficiency would be 3.9%.", "A weaker band lies below the main absorption, and the onset at 1 per μm may be either's."]}, "run_times": {"this_property": ["HSE06 single point with band energies, 2 runs (18 atoms, 18 k-points, bands at 8 k-points, spin-polarised): 8.0 to 12 min each on 32 vCPUs (Intel Xeon).", "PBEsol+U single point, 2 runs (18 atoms, 8 k-points, spin-polarised): 21 to 76 s each on 4 vCPUs (Intel Xeon).", "PBEsol+U single point (18 atoms, 8 k-points, spin-polarised): 67 s on 16 vCPUs (Intel Xeon).", "PBEsol+U search for the lowest filling of the orbitals (18 atoms, 8 k-points, spin-polarised, light settings): 5.7 min on 4 vCPUs (Intel Xeon).", "r²SCAN+rVV10 single point with independent-particle optics, 2 runs (18 atoms, 96 k-points, spin-polarised): 5.8 min (1 k-point for the optics, 53 empty bands) and 24 min (115 empty bands, k·p interpolation between the k-points) on 16 vCPUs (AMD EPYC).", "Together these used 19 vCPU-hours."]}}